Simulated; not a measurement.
{"conductor": "Co (hcp)", "space_group": "P6_3/mmc (194)", "shape": "a free-standing wire along [10-10]", "atoms_in_the_bare_cut's_repeat": "Co10", "nominal_diameter_nm_at_PBEsol's_lattice": 0.56, "series": ["The wires of Co (hcp) along [10-10]"], "about": "The ballistic conductance counts the channels that are open along the current, with the atoms at rest. It's the most that this perfect periodic structure could pass, with ideal contacts, and isn't a resistivity: a real line conducts far less once it's longer than a mean free path, and roughness can scatter its surface's states most.", "method": "Plane-wave PAW DFT in VASP, in PBEsol, r²SCAN and RPBE, at 450 eV, with the datasets Co, about 11 Å of vacuum and no dipole correction. The structure is PBEsol's, and in r²SCAN and RPBE it's scaled evenly to that method's own bulk volume, without being relaxed again. The self-consistent run, which gives the work function, has a Gaussian smearing of 0.06 eV, and k-points that span 60 Å or more. In its fixed potential we took the bands and their slopes at 60 k-points in PBEsol, on a mesh that is 4 times as fine near the Fermi level. Our own script then continued each level linearly across its cell of that mesh, found the chemical potential at 300 K, and averaged the number of open channels over the electrons' energies. The bulk's values are calculated likewise, along the same direction. The nominal diameter and cross-section are those of a cylinder that holds the conductor's atoms at the bulk's mean volume for an atom. The excess energy is at 0 K, over as much of the bulk crystal as its atoms make. 1 fΩ m² is 10⁻¹⁵ Ω m², and one quantum is 77.5 µS.", "structure_found_by": "Of the round cuts of about this diameter through the crystal, we took the one that breaks the fewest bonds for its girth, by a count of bonds and not by DFT. It keeps PBEsol's bulk lattice along its axis, in the shortest repeat. PBEsol relaxed all its atoms, both as cut and from a shaken start with no symmetry. The shaken one ended no lower, to within 5 meV, so PBEsol then relaxed the other. Longer repeats and other packings weren't searched, so it needn't be the lowest form, and a real wire might reconstruct or break up. PBEsol's relaxation has 0.1 eV of smearing, and k-points that span 40 Å or more. With those it also tried a start with parallel moments and one with mixed signs. As in the bulk, it was relaxed with moments, and the lowest state was kept. The other methods start from its moments. Each method's final run also started from larger moments, whose state is taken, with no further relaxation, if it's over 3 meV lower. PBEsol was also searched again with its final run's settings, from parallel and mixed moments, and the lowest settled state is taken if it's over 3 meV lower, in that method alone and with no further relaxation. Another magnetic order may be lower still.", "tests": "Our sums gave free electrons' exact conductance within 1% in one, two and three dimensions, but they can miscount at a node or a small gap, usually upwards, unless the mesh there is very fine. Several metals' bulk conductances are within about 1% of those that a second code, our DFT code, gave by another method, and CoSi's and CuAl2's within 3%. A finer mesh moved most tested bulks' by at most about 1%. In six wires, of Cu, Ru, Mo, NiAl, CoSi and NbAs, a cutoff of 600 eV, 5 Å more vacuum or denser k-points in the self-consistent run moved r²SCAN's conductance by at most 1.3%, its excess energy by 0.2% and its work function by 0.09 eV (2%). Two other settings matter more. ", "lab_check": "The conductance hasn't been checked against measurements. The work functions missed our check, on 24 clean faces of ten elements, in films of 1.5 nm or more, against Derry, Kern and Worth's recommended values (as arXiv:1902.07811 quotes them). On average r²SCAN's were 0.28 eV (5.9%) off, PBEsol's 0.20 eV (4.2%) and RPBE's 0.41 eV (8.7%), mostly too low, where our mark was 5%. Their changes between faces were 38 to 43% off, against a mark of 35%, though about 89% had the right sign.", "doubts": ["Some of these results are doubtful; see the notes after them."], "results": {"PBEsol": {"ballistic_conductance_along": {"[10-10]": {"in_quanta_of_2e2_over_h": 3.81, "per_area_of_the_cross_section_per_fOhm_m2": 1.21, "the_bulk's_per_fOhm_m2": 1.09, "over_the_bulk's": 1.12, "quanta_with_the_chemical_potential_shifted_by_eV": {"-0.2": 2.64, "-0.1": 3.47, "+0.1": 4.53, "+0.2": 4.7}, "percent_in_the_up_spin": 54, "conductivity_over_the_bulk's_if_all_states_had_one_lifetime": 1.28}}, "density_of_states_at_the_chemical_potential_per_eV_and_atom_of_the_conductor": 1.26, "the_bulk's_density_of_states": 0.832, "work_function_eV": 4.29, "excess_energy_eV_per_atom": 1.446, "excess_energy_per_nominal_surface_J_m2": 3.12, "moments_in_the_atoms'_spheres_muB": {"least": 1.71, "most": 1.89, "sum": 17.86}}, "r²SCAN": {"lengths_scaled_by": 1.0093, "ballistic_conductance_along": {"[10-10]": {"in_quanta_of_2e2_over_h": 4.3, "per_area_of_the_cross_section_per_fOhm_m2": 1.35, "the_bulk's_per_fOhm_m2": 1.03, "over_the_bulk's": 1.31, "quanta_with_the_chemical_potential_shifted_by_eV": {"-0.2": 3.56, "-0.1": 4.23, "+0.1": 4.23, "+0.2": 4.68}, "percent_in_the_up_spin": 54, "conductivity_over_the_bulk's_if_all_states_had_one_lifetime": 1.3}}, "density_of_states_at_the_chemical_potential_per_eV_and_atom_of_the_conductor": 0.636, "the_bulk's_density_of_states": 0.786, "work_function_eV": 4.27, "excess_energy_eV_per_atom": 1.306, "excess_energy_per_nominal_surface_J_m2": 2.77, "moments_in_the_atoms'_spheres_muB": {"least": 1.95, "most": 2.1, "sum": 20.12}}, "RPBE": {"lengths_scaled_by": 1.0247, "ballistic_conductance_along": {"[10-10]": {"in_quanta_of_2e2_over_h": 3.94, "per_area_of_the_cross_section_per_fOhm_m2": 1.2, "the_bulk's_per_fOhm_m2": 1.04, "over_the_bulk's": 1.15, "quanta_with_the_chemical_potential_shifted_by_eV": {"-0.2": 2.94, "-0.1": 3.81, "+0.1": 4.69, "+0.2": 4.42}, "percent_in_the_up_spin": 62, "conductivity_over_the_bulk's_if_all_states_had_one_lifetime": 1.31}}, "density_of_states_at_the_chemical_potential_per_eV_and_atom_of_the_conductor": 1.13, "the_bulk's_density_of_states": 0.903, "work_function_eV": 4.06, "excess_energy_eV_per_atom": 1.129, "excess_energy_per_nominal_surface_J_m2": 2.32, "moments_in_the_atoms'_spheres_muB": {"least": 1.79, "most": 1.94, "sum": 18.54}}}, "agreement_on_the_conductance_per_area": {"[10-10]": {"range_across_methods_as_percent_of_their_mean": 12, "it_is": "above the bulk's in every method"}}, "inside_the_wire": {"about": "In PBEsol. The shares of the conductance along [10-10] weigh each state by its projections on the atoms' spheres, which favour d orbitals.", "a_bond_joins_atoms_of_the_ideal_cut_within_A": 2.92, "percent_of_the_bulk's_bonds_lost": 42, "mean_change_in_a_bond's_length_percent": -3.2, "widest_distance_across_between_nuclei_A": 5.0, "percent_of_atoms_that_lost_a_bond": 100, "percent_of_the_conductance_on_those": 100}, "structure_in_PBEsol": {"repeat_A": [[4.2504, 0.0, 0.0]], "currents'_directions": {"[10-10]": [1.0, 0.0, 0.0]}, "atoms_A": [["Co", 2.849, 4.075, 8.01], ["Co", 1.402, 4.075, 6.106], ["Co", 0.732, 2.865, 8.001], ["Co", 3.518, 2.865, 6.115], ["Co", 0.732, 5.285, 8.001], ["Co", 3.518, 5.285, 6.115], ["Co", 1.42, 1.765, 6.162], ["Co", 2.83, 1.765, 7.955], ["Co", 2.83, 6.385, 7.955], ["Co", 1.42, 6.385, 6.162]], "their_moments_muB": [1.75, 1.75, 1.73, 1.73, 1.73, 1.73, 1.91, 1.91, 1.91, 1.91]}, "notes_on_the_results": {"doubts": ["A start with moments didn't settle or gave no result, so a lower magnetic state may be missed.", "In PBEsol a start from larger moments didn't settle or gave no result."]}, "run_times": ["PBEsol relaxation of a bulk crystal, in VASP, 2 runs (2 atoms): 19 to 57 s each on 16 vCPUs (AMD EPYC).", "PBEsol bands of a bulk crystal, in VASP (2 atoms): 169 s on 16 vCPUs (AMD EPYC).", "r²SCAN relaxation of a bulk crystal, in VASP, 2 runs (2 atoms): 47 to 175 s each on 16 vCPUs (AMD EPYC).", "r²SCAN bands of a bulk crystal, in VASP (2 atoms): 511 s on 16 vCPUs (AMD EPYC).", "RPBE relaxation of a bulk crystal, in VASP, 2 runs (2 atoms): 31 to 58 s each on 16 vCPUs (AMD EPYC).", "RPBE bands of a bulk crystal, in VASP (2 atoms): 154 s on 16 vCPUs (AMD EPYC).", "PBEsol relaxation of a wire, in VASP, 3 runs (10 atoms): 113 to 469 s each on 16 vCPUs (AMD EPYC).", "PBEsol single point of a wire, in VASP, 3 runs (10 atoms): 88 to 289 s each on 16 vCPUs (Intel Xeon).", "single point or bands in VASP, with no result, 3 runs: 3,242 to 4,013 s each on 16 vCPUs (AMD EPYC, Intel Xeon).", "PBEsol bands of a wire, in VASP (10 atoms): 808 s on 16 vCPUs (AMD EPYC).", "PBEsol single point of a bulk crystal, in VASP (2 atoms): 155 s on 16 vCPUs (Intel Xeon).", "r²SCAN bands of a wire, in VASP (10 atoms): 1,372 s on 16 vCPUs (AMD EPYC).", "r²SCAN single point of a wire, in VASP (10 atoms): 630 s on 16 vCPUs (AMD EPYC).", "r²SCAN single point of a bulk crystal, in VASP (2 atoms): 481 s on 16 vCPUs (AMD EPYC).", "RPBE bands of a wire, in VASP (10 atoms): 831 s on 16 vCPUs (AMD EPYC).", "RPBE single point of a wire, in VASP (10 atoms): 207 s on 16 vCPUs (AMD EPYC).", "RPBE single point of a bulk crystal, in VASP (2 atoms): 329 s on 16 vCPUs (AMD EPYC)."]}